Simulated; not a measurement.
{"formula": "Nb12In3Sn", "space_group": "Pmmm", "property": "electric field gradients and quadrupole couplings", "method": {"name": "r²SCAN", "program": "dft", "known_error": "In our tests on 74 crystals, none a known magnet or with a U, 83 quadrupole couplings lay typically 10% from the measured ones, but small ones can be far off, and in four salts with nearly degenerate d orbitals Fe's Mössbauer splittings were mostly 1.6 to 3 times too large."}, "notes": ["Spin–orbit coupling is left out, which can move the gradients at and beside In and Sn. In our tests it moved some heavy elements' by next to nothing, and Bi's in Bi₂Se₃ by over half.", "The gradients are those of the magnetic state, whose order, uneven filling of the orbitals or slight distortion can give a site a gradient or an asymmetry that the structure's symmetry forbids. An NQR line leaves out the hyperfine field of that order, which would split it."], "caution": "Some of these results are doubtful; see the notes after them.", "values": {"sites": null}, "structure": {"cell": {"a": 5.307, "b": 5.309, "c": 10.61}, "sites": [["Nb", "2m", 0, 0.2507, 0], ["Nb", "2n", 0, 0.2513, 0.5], ["Nb", "2s", 0.5, 0, 0.1236], ["Nb", "2s", 0.5, 0, 0.3745], ["Nb", "4x", 0.2503, 0.5, 0.2506], ["In", "1f", 0.5, 0.5, 0], ["In", "2q", 0, 0, 0.2504], ["Sn", "1h", 0.5, 0.5, 0.5]], "relaxed_in": "r²SCAN", "starting_structure": "a calculated one from the Alexandria database"}, "ground_state": {"method": "r²SCAN", "program": "dft", "energy_above_hull_meV_per_atom": 27, "magnetic_order": "ferromagnetic", "kind_of_order_is_decided_in_this_method": false}, "notes_on_the_results": {"notes": ["The gradients are for atoms at rest. Vzz is the tensor's principal value of largest size, in 10²¹ V/m², and η its asymmetry. C_Q is the size of eQVzz/h, for ¹¹⁵In, which has spin 9/2 and Q = +772 mb (Stone, IAEA, INDC(NDS)-0833, 2021). A site's number counts its element's sites in the structure's order. None is given as a value, since a gradient at In didn't settle.", "At In1, Vzz = ±0.49 and η = 0.99, so ¹¹⁵In has C_Q = 9.12 MHz and its highest NQR line at 1.39 MHz. A coarser mesh of k-points changes it by 7%.", "The gradient at In2 didn't settle, since its Vzz of about −0.04 changes by 0.05 on a coarser mesh of k-points.", "By Löwdin's projections, In1's p orbital along the axis of Vzz holds 0.85 electrons, and the two across it 0.85 each on average. These counts move charge from anions to cations, so they compare only between sites with like neighbours, and to about 0.03 electron. In our tests an imbalance of under 0.2 electron followed the gradient poorly.", "Vzz at other sites: Nb1 +7.79, Nb2 +7.11, Nb3 +9.08, Nb4 +6.44, Nb5 +7.55, Sn +0.40 (with η = 0.95, so of unsure sign).", "At another element's site that isn't called unsure, a coarser mesh of k-points may change the gradient by up to a quarter, or by 0.04 × 10²¹ V/m² where it is small.", "The remaining notes are on the crystal's structure and ground state.", "The magnetic order is undecided, since the lowest states are too close to rank with confidence. DFT often gives a metal weak moments that the real one lacks, so this one's may not be real.", "The moments vanish in a run with spin–orbit coupling, so the magnetic order that is given may exist only without it."]}, "run_times": {"this_property": ["r²SCAN single point with electric field gradients, 2 runs (16 atoms, spin-polarised): 32 s (294 k-points) and 87 s (648 k-points) on 16 vCPUs (AMD EPYC).", "r²SCAN single point (16 atoms, 294 k-points, spin-polarised): 63 s on 16 vCPUs (AMD EPYC).", "Together these used 49 vCPU-minutes."]}}